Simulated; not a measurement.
{"formula": "CaSi(BO3)2", "space_group": "R-3", "property": "large polarons", "method": {"name": "r²SCAN, by Fröhlich's model and Feynman's solution of it, from the band masses, the Born charges and the vibrations at Γ", "program": "dft", "known_error": "In our tests on six simple semiconductors and halides, the electrons' coupling lay within 20% of the value that follows from measurements in five (listed by Devreese, arXiv:cond-mat/0004497) and was half of it in CuCl (whose measured phonon we took from memory), and holes, edges of d or f bands and compounds of Pb, Bi or Po weren't tested."}, "notes": ["Masses are in electron masses, at the polar phonons' energy from each band edge, and α is the Fröhlich coupling. The model leaves out short-range forces, which can trap a carrier whatever its α.", "Here k is in the reciprocal vectors of the cell that is given.", "The remaining notes are on the crystal's structure and ground state.", "The gap in r²SCAN is typically 20 to 30% too narrow, by our tests."], "caution": "Some of these results are doubtful; see the notes after them.", "structure": {"cell": {"a": 4.616, "c": 15.314}, "sites": [["Ca", "3a", 0, 0, 0], ["Si", "3b", 0, 0, 0.5], ["B", "6c", 0, 0, 0.2307], ["O", "18f", 0.0102, 0.4048, 0.9016]], "relaxed_in": "r²SCAN", "starting_structure": "a calculated one from the Open Quantum Materials Database"}, "values": {"electron_frohlich_coupling": 4.25, "electron_polaron_binding_meV": 384, "electron_polaron_mass_m_e": 6.3, "hole_frohlich_coupling": 6.22, "hole_polaron_binding_meV": null, "hole_polaron_mass_m_e": null, "mean_longitudinal_polar_phonon_meV": 85}, "ground_state": {"method": "r²SCAN", "program": "dft", "energy_above_hull_meV_per_atom": 68, "magnetic_order": "none"}, "notes_on_the_results": {"notes": ["ε∞ is 2.97 and ε₀ is 8.42, and 1/ε∞ − 1/ε₀, as a mean over directions, is 0.218. The longitudinal polar modes that screen most lie between 32 and 177 meV. One mean stands for them only roughly.", "Electrons, at the zone-boundary point k = (0, 0, 1.5): the conductivity mass is 2.2, and α uses ⟨√m⟩² = 2.2. Summed over the polar modes, α is 4.25, and with a mean phonon of 85 meV the length √(ħ/2mω) is 4.6 Å. The polaron is bound by 384 meV, and its mass is 6.3. So heavy a carrier, with so short a length, may really be a small polaron, which this model doesn't describe.", "Holes, at a point near k = (0.51, −0.47, 0.11): the conductivity mass is 4.7, and α uses ⟨√m⟩² = 4.5. Summed over the polar modes, α is 6.22, and with a mean phonon of 84 meV the length √(ħ/2mω) is 3.2 Å. The polaron is bound by 587 meV, and its mass is 57. With the band's anisotropy, the coupling adds to the polaron's mass, to first order, as α = 7.76 would in a round band. By direction and band, the masses run from about 1.8 to 19 or more, so one mass stands for them only roughly. The polaron's binding and mass count as no value, since so strongly coupled a carrier may well trap itself and hop, which a large polaron's model doesn't describe. Many carriers would lie further from the edge than the band was followed, so the conductivity mass and the polaron's mass are rough. Another valley at a point near k = (0.11, 0.04, 0.93), 0.07 eV further from the gap, is left out.", "Each band within 0.12 eV of an edge is calculated out to 0.4 Å⁻¹ from it, and interpolated smoothly between the calculated directions. The conductivity mass is from the carriers' mean squared speed in those bands, by Boltzmann's weights. Their kT is set to two fifths of the phonons' energy, so that a parabolic band's current would be carried at that energy.", "For the coupling and the range of masses, a band is taken as a parabola in each direction, which understates α and the polaron's mass where it flattens further out. Where it doesn't reach the phonons' energy, the parabola is fitted where it comes nearest to that, and is rough. In the coupling, a split-off band counts by its Boltzmann factor at 300 K, or is left out if it's over 0.04 eV away and flat in some direction. A polaron's mass is the conductivity mass times the factor that Feynman's whole solution gives for the ellipsoid that best fits its band."]}, "run_times": {"this_property": ["r²SCAN DFPT Γ-point phonons, permittivity and Born charges with their ground state (10 atoms, 100 k-points, further k-points of its own for the field's response): 13 s on 16 vCPUs (AMD EPYC).", "r²SCAN single point with band energies, 5 runs (10 atoms, 100 k-points): from 6 s (bands at 1 k-point) to 8 s (bands at 77 k-points) on 4 vCPUs (Intel Xeon), summing to 33 s.", "r²SCAN single point with band energies (10 atoms, 100 k-points, bands at 393 k-points): 10 s on 16 vCPUs (Intel Xeon).", "Together these used 8.3 vCPU-minutes."]}}